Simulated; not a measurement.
{"formula": "YB6", "space_group": "Pm-3m", "property": "the elastic constants, and the bulk, shear and Young's moduli", "method": {"name": "small strains, starting from the crystal as relaxed in r²SCAN", "program": "our DFT code", "run_in": "r²SCAN", "as_run": ["Our DFT code strained the relaxed crystal, in r²SCAN."], "in_general": "The cell is strained slightly along each independent direction, its atoms are relaxed, and the elastic constants are read from the stresses, in the ground state's own method and magnetic order. The moduli are Hill's means for a dense polycrystal at 0 K. They say how a perfect crystal gives at first, and nothing of when it yields or breaks. Our DFT code, VASP or ABINIT gives the forces and stresses, and our own scripts fit the constants to them. Outside our DFT code they also relax the atoms, and they correct VASP's stress for its cutoff."}, "notes": ["Our DFT code strained the relaxed crystal, in r²SCAN."], "caution": "Some of these results are doubtful; see the notes after them.", "values": {"bulk_modulus_in_GPa": 180, "shear_modulus_in_GPa": 86, "Young's_modulus_in_GPa": 223}, "structure": {"cell": {"a": 4.089}, "sites": [["Y", "1a", 0, 0, 0], ["B", "6f", 0.1989, 0.5, 0.5]], "relaxed_in": "r²SCAN", "starting_structure": "a calculated one from the Materials Project"}, "notes_on_the_results": {"notes": ["Elastic constants in GPa (atoms relaxed under strains of about 2%): C₁₁ = 482, C₁₂ = 28.6, C₄₄ = 39.1.", "A polycrystal, by Hill's mean: bulk modulus 180 GPa, shear modulus 86.3 GPa, Young's modulus 223 GPa, Poisson's ratio 0.29. The crystal is so anisotropic that the mean is only a rough guide, since Reuss's and Voigt's bounds put the shear modulus between 58.5 and 114 GPa."]}, "run_times": {"this_calculation": ["Our DFT code, r²SCAN relaxation in a fixed cell for the elastic constants, 2 runs (7 atoms, 17×17×17 k-mesh, 5 steps): 19 to 74 s each on 16 vCPUs."]}}